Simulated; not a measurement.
{"formula": "Ba6PdPtAg2", "space_group": "P2_1/c", "property": "Bader charges", "method": {"name": "r²SCAN, with Bader's analysis of the density", "program": "our DFT code", "known_error": "In our tests on over 100 crystals, our DFT code's and VASP's mean charges of an element differed by 0.01 e in the median, and by about 0.3 e at most, in perchlorates, where our DFT code's match a calculation with all the electrons."}, "notes": ["A Bader charge is not an oxidation state: in a salt it's usually smaller, and in an alloy it also counts how the atoms share the space.", "Our own script averages the atoms' charges, and gives any maximum of the density on a bond between two like atoms of a non-metal or metalloid to those atoms.", "Electrons between the atoms, as in an electride, count as an atom's unless the density has a maximum there.", "The values leave out spin–orbit coupling."], "values": {"mean_charges_e": {"Ba": 1.05, "Pd": -1.61, "Pt": -1.78, "Ag": -1.45}, "mean_basin_volumes_Å3": {"Ba": 36.5, "Pd": 42.5, "Pt": 43.2, "Ag": 52.6}}, "structure": {"cell": {"a": 7.94, "b": 8.761, "c": 14.169, "beta": 123.72}, "sites": [["Ba", "4e", 0.1169, 0.1828, 0.4375], ["Ba", "4e", 0.2602, 0.6868, 0.4357], ["Ba", "4e", 0.3839, 0.0383, 0.2513], ["Pd", "2a", 0, 0, 0], ["Pt", "2d", 0.5, 0, 0.5], ["Ag", "4e", 0.2026, 0.1039, 0.7495]], "relaxed_in": "r²SCAN", "starting_structure": "a calculated one from the Alexandria database"}, "ground_state": {"method": "r²SCAN", "program": "our DFT code", "energy_above_hull_meV_per_atom": 32, "magnetic_order": "none"}, "run_times": {"this_property": ["Our DFT code, r²SCAN single point with Bader charges (20 atoms, 120 k-points): 46 s on 16 vCPUs (Intel Xeon)."]}}